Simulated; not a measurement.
{"formula": "Ni2RhPt5", "space_group": "Pbam", "property": "magnetic ground state among collinear orders", "method": {"name": "r²SCAN", "program": "dft", "known_error": "On metals of V to Ni other than oxides and halides in our tests, it told rightly whether a magnet has a net moment or is an antiferromagnet in 82 of 96, made strong magnets' net moments 14% too large on average, and gave moments to 13 of 22 that have no magnetic order. Its competing phases and elements may have used any of our builds. Put on one zero, their energies agreed within 0.13 meV per atom in nine of ten, but about one magnetic run in fifty ended in another state."}, "notes": ["The moments are spins alone, and a site's is that within a sphere whose radius is about 0.4 of its atom's shortest bond.", "A label such as Pt1 counts that element's sites, in the structure's order.", "The values with spin–orbit coupling rest on a further run, with no atom moved and the spins started along c. All the others leave it out.", "Moments that are too large can reverse the polarisation's sign, as they do in iron.", "In our tests r²SCAN made most magnetic metals' net moments too large, a few by over half. A weak moment can be several times too large, and even a large one may not be real."], "caution": "Some of these results are doubtful; see the notes after them.", "structure": {"cell": {"a": 5.435, "b": 10.817, "c": 3.839}, "sites": [["Ni", "4g", 0.2495, 0.124, 0], ["Rh", "2b", 0, 0, 0.5], ["Pt", "2d", 0, 0.5, 0.5], ["Pt", "4g", 0.2477, 0.8773, 0], ["Pt", "4h", 0.002, 0.2478, 0.5]], "relaxed_in": "r²SCAN", "starting_structure": "a calculated one from the Alexandria database"}, "values": {"magnetic_order": "ferromagnetic", "kind_of_order_is_decided_in_this_method": false, "net_moment_μB_per_formula_unit": 3.41, "magnetisation_T": 0.35, "site_moments_μB": {"Ni": 1.02, "Rh": 0.54, "Pt1": 0.21, "Pt2": 0.22, "Pt3": 0.18}, "spin_polarisation_at_fermi_level_percent": -31, "with_spin_orbit": {"sizes_of_spin_moments_μB": {"Ni": 0.96, "Rh": 0.53, "Pt": 0.19}, "net_spin_moment_μB_per_formula_unit": 3.22}, "without_it_on_the_same_k_points": {"sizes_of_spin_moments_μB": {"Ni": 1.0, "Rh": 0.5, "Pt": 0.19}, "net_spin_moment_μB_per_formula_unit": 3.23}, "list_of_orders": [{"order": "parallel spins", "energy_meV_per_magnetic_atom": 0}, {"order": "spins opposed in all of the Ni–Ni pairs at 3.82 Å and all at 3.84 Å (no moment on Rh)", "energy_meV_per_magnetic_atom": 3.9}, {"order": "spins opposed in none of the Ni–Rh pairs at 2.71 Å, half of the Ni–Ni pairs at 3.82 Å and 1/4 at 3.84 Å (0.4 μB on only half of the Rh)", "energy_meV_per_magnetic_atom": 11.0}]}, "ground_state": {"method": "r²SCAN", "program": "dft", "energy_above_hull_meV_per_atom": 24}, "notes_on_the_results": {"notes": ["By their coarse meshes of k-points, the list's energies can be several meV off.", "The polarisation is averaged over about 0.1 eV, and is negative since it favours the minority spin.", "The magnetic order is undecided, since the lowest states are too close to rank with confidence. The values are for one of them.", "This is the lowest state found from 28 collinear starts. The list's distances and energies, per Ni or Rh atom, are from rougher runs with fewer k-points, on the structure relaxed from parallel spins. The list leaves out further states, from +12.6 up."]}}